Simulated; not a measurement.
{"formula": "Na4V2(PO4)3", "space_group": "Cc", "property": "orbital make-up of the electronic states", "method": {"name": "r²SCAN+U (U = 1 eV on V), with Löwdin's projections of the states", "program": "our DFT code", "known_error": "In our tests on eleven compounds of Cr to Ni, VASP's U, which acts on other orbitals than our DFT code's, gave the d states 1 to 9 points more of the valence edge, in one made the lowest empty state another band's, and moved the d states' centre up by up to 0.4 eV and the anion's p down by up to 0.6 in the five where those were compared, while another choice of orbitals often changes a share by 10 to 60% of itself."}, "notes": ["Our DFT code projects the states on free atoms' orbitals, made orthogonal by Löwdin's method, and our own script averages over energy, so counts and shares are approximate.", "A shell's centre is the mean energy of the middle 80% of its filled states, over all its element's atoms, and its marks are the means around their 10% and 90% points. Its count includes its share of the bonds, so a formally empty shell has one too.", "What a shell has below the lowest energy that is counted, as in the 2s bands of N, O and F, is left out, so its count can be short.", "Energies are from the Fermi level, and states are counted down to −12 eV. A shell may have gaps between its marks, so its centre is a mean and needn't be a level. Weight in a distant band can pull a mark far out, and the centre too.", "The U lowers the filled states of the shell that it acts on and raises the empty ones, so these figures depend on its size.", "Densities of states are of both spins, and are converged to about 5%, except beside narrow peaks and in dips. Those at the Fermi level are averaged over about 0.1 eV, so beside a steep edge they take in its tail.", "The rest of the states lies in shells that aren't named, such as most elements' outer s, or in no orbital, as between the atoms. Most metals' empty p shells aren't projected on, so their neighbours' counts and shares take in part of that weight.", "The remaining notes are on the crystal's structure and ground state.", "The crystal's structure is within 0.1 Å of space group R-3c.", "r²SCAN+U can choose the wrong magnetic order, or give one to a crystal that really has none.", "With a U, an order of the d orbitals can distort a crystal far more than it really does."], "caution": "The crystal's structure or ground state is in some doubt; see the notes after the results.", "structure": {"cell": {"a": 15.05, "b": 8.949, "c": 8.76, "beta": 123.51}, "sites": [["Na", "4a", 0, 0.0678, 0], ["Na", "4a", 0.0679, 0.2503, 0.387], ["Na", "4a", 0.1373, 0.4303, 0.7745], ["Na", "4a", 0.3165, 0.1124, 0.6367], ["V", "4a", 0.2143, 0.2505, 0.2421], ["V", "4a", 0.4223, 0.2499, 0.0335], ["P", "4a", 0.1692, 0.1005, 0.8385], ["P", "4a", 0.3185, 0.4524, 0.6387], ["P", "4a", 0.467, 0.1018, 0.4358], ["O", "4a", 0.0582, 0.3286, 0.1174], ["O", "4a", 0.079, 0.1714, 0.6571], ["O", "4a", 0.1589, 0.0717, 0.3193], ["O", "4a", 0.1613, 0.1399, 0.0006], ["O", "4a", 0.2364, 0.3535, 0.4772], ["O", "4a", 0.2553, 0.4508, 0.1907], ["O", "4a", 0.2736, 0.1571, 0.869], ["O", "4a", 0.363, 0.1603, 0.4066], ["O", "4a", 0.3839, 0.4508, 0.0911], ["O", "4a", 0.3995, 0.3509, 0.799], ["O", "4a", 0.4751, 0.1422, 0.2742], ["O", "4a", 0.4766, 0.0702, 0.9546]], "relaxed_in": "r²SCAN+U (U = 1 eV on V)", "starting_structure": "a calculated one from the Materials Cloud three-dimensional crystals database, as copied in the data set Massive Atomic Diversity"}, "values": {"filled_shells": {"V 3d": {"electrons_per_atom": 3.3, "centre_eV": -2.18, "lower_mark_eV": -7.4, "upper_mark_eV": -0.3}, "P 3p": {"electrons_per_atom": 1.1, "centre_eV": -7.92, "lower_mark_eV": -8.7, "upper_mark_eV": -5.5}, "O 2p": {"electrons_per_atom": 5.1, "centre_eV": -5.64, "lower_mark_eV": -8.9, "upper_mark_eV": -3.5}}, "states_at_the_fermi_level_per_eV_per_atom": 0.27, "mean_states_per_eV_per_atom_in_ranges_from_the_fermi_level": {"−1.5 to 0 eV": 0.16, "−0.3 to 0 eV": 0.16, "0 to 0.3 eV": 0.16, "0 to 1.5 eV": 0.031}, "shares_at_the_fermi_level_percent": {"V 3d": 85, "O 2p": 12, "P 3p": 1, "the rest": 2}, "states_at_the_fermi_level_per_eV_per_atom_of_its_element": {"V 3d": 2.43, "P 3p": 0.011, "O 2p": 0.059}}, "ground_state": {"method": "r²SCAN+U", "program": "our DFT code", "energy_above_hull_meV_per_atom": 0, "magnetic_order": "ferromagnetic"}, "notes_on_the_results": {"notes": ["Within 1.5 eV of the Fermi level the density of states, per eV and atom and averaged over about 0.1 eV, is highest (0.43) at −0.85 eV. It stays above half of that from −1.18 to −0.68 eV. Within 1.5 eV of the Fermi level it is lowest (0.000) at +1.35 eV.", "The remaining notes are on the crystal's structure and ground state.", "The crystal's relaxation began in space group R-3c with 42 atoms in the primitive cell, and didn't keep that symmetry.", "The electrons with a U may settle in several states, and this is the lowest that a search found in this cell.", "The ground state's Fermi level lies about 0.2 eV above a gap of about 0.4 eV, with 2 electrons between them for every 42 atoms, and about 0.1 eV below a gap of about 2.4 eV, with 2 holes between them for every 42 atoms. A functional without exact exchange, or a high symmetry, can spread out a carrier that the real crystal traps.", "The crystal comes out as a metal with its U, which suits insulators: a U favours moments, and an order of charges or orbitals that would open a gap can be missed."]}, "run_times": {"this_property": ["Our DFT code, r²SCAN+U single point with density of states (42 atoms, 5×5×5 k-mesh, 9×9×9 k-mesh for the density of states, spin-polarised): 27 min on 16 vCPUs (Intel Xeon)."]}}